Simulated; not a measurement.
{"formula": "Ga3AlSb4", "space_group": "P-43m", "property": "barrier to an ion's migration", "of": {"ion": "Sb", "charge": -3, "mechanism": "vacancy", "path": "the easiest"}, "method": {"name": "r²SCAN+rVV10 in a supercell, on paths from nudged elastic bands in the learned potential PET-MAD", "program": "The DFT code, with UPET 0.3.1 and ASE 3.30 for the paths", "known_error": "Ions with a charge of over 2, whose supercells err more, weren't tested against measurements, but plain r²SCAN missed 15 measured barriers of other vacancies by 0.12 eV on average."}, "notes": ["The values leave out spin–orbit coupling.", "The remaining notes are on the crystal's structure and ground state.", "Without spin–orbit coupling, a narrow gap in r²SCAN+rVV10 of a compound of Sb, Te, Hg or Tl can be too wide as well as too narrow.", "With spin–orbit coupling a gap in r²SCAN+rVV10 is usually too narrow, so it needn't be nearer the real one than the gap without."], "caution": "Some of these results are doubtful; see the notes after them.", "values": {"barrier_eV": null}, "structure": {"cell": {"a": 6.119}, "sites": [["Ga", "3c", 0, 0.5, 0.5], ["Al", "1a", 0, 0, 0], ["Sb", "4e", 0.2507, 0.2507, 0.2507]], "relaxed_in": "r²SCAN+rVV10", "starting_structure": "an ordered model of a disordered alloy, made by putting other elements into a structure from the Materials Project or the Crystallography Open Database and relaxing it with the learned potential PET-OMat"}, "ground_state": {"method": "r²SCAN+rVV10", "program": "dft", "energy_above_hull_meV_per_atom": 2, "magnetic_order": "none"}, "notes_on_the_results": {"notes": ["No barrier is given, since with the charge of Sb as a simple ion, the vacancy's supercell has no gap left, so either that isn't its charge or the supercell is too small.", "The search ran in the learned potential PET-MAD, in a supercell of 64 atoms that repeats every 12.2 Å, with the crystal's lattice held. The vacancy is made by removing Sb³⁻, against a uniform background charge. A real vacancy may take a lower charge than that.", "As the potential relaxes it, without DFT, the vacancy is on a single site (1 atom of Al has moved 1.5 Å).", "Energies are counted from the vacancy's lowest form, and the potential's values, with the same correction for the cell's size, are in brackets. Those come from structures that the potential relaxed and DFT didn't. The hop calculated in r²SCAN+rVV10 is one of 4.33 Å along ⟨110⟩, with its saddle at 2.03 eV (2.31).", "The potential's own energies, on structures that it relaxed and DFT didn't, give 2.31 eV. Taken as they stand, DFT's give a path in all three directions at 2.03 eV, which includes +0.18 eV for the cell's size, from structures that the potential relaxed and DFT didn't. That figure fails a check, so it may be far off, and doesn't count as a value.", "In the supercell the potential has 2.13 eV for the saddle that limits its own easiest path, and on the same structures, with no atom moved, a second potential, PET-OMat, has 1.84 eV."]}, "run_times": {"this_property": ["The learned potential PET-MAD, relaxations and nudged elastic bands for a vacancy's hops (63 atoms, at least 2 paths, minima and saddles relaxed again with 255 atoms): 4.8 min on 16 vCPUs (AMD EPYC).", "The learned potential PET-MAD, finite-difference Hessian to precondition DFT's steps, 2 runs (63 atoms): 34 to 35 s each on 4 vCPUs (Intel Xeon).", "r²SCAN+rVV10 single point, 4 runs (63 atoms, 4 k-points, charged cell): 11 to 20 s each on 16 vCPUs (AMD EPYC), summing to 60 s.", "Together these used 98 vCPU-minutes."]}}